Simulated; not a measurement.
{"formula": "RbMnHfF7", "space_group": "Cmcm", "property": "band gap", "method": {"name": "HSE06, without phonons or spin–orbit coupling, but for the values that name the coupling", "program": "dft"}, "notes": ["Whether the gap is direct is judged in the zone of the magnetic cell, which is twice as large as the crystal's primitive cell and folds its bands.", "Excitations within a partly filled d shell can absorb light far below this gap.", "That is with the moments along c, and is only an estimate, since a magnet's band edges may be other states in the two methods.", "The remaining notes are on the crystal's structure and ground state.", "r²SCAN+U can choose the wrong magnetic order, or give one to a crystal that really has none."], "caution": "The crystal's structure or ground state is in some doubt; see the notes after the results.", "values": {"band_gap_eV": 6.37, "gap_type": "direct", "least_direct_gap_eV": 6.37, "band_gap_with_spin_orbit_eV": 6.37, "sizes_of_the_largest_moments_within_atomic_spheres_μB": {"Mn": 4.32}}, "structure": {"cell": {"a": 6.647, "b": 10.937, "c": 8.291}, "sites": [["Rb", "4a", 0, 0, 0], ["Mn", "4c", 0, 0.3086, 0.25], ["Hf", "4c", 0, 0.6919, 0.25], ["F", "4c", 0, 0.5058, 0.25], ["F", "8f", 0, 0.2986, 0.5072], ["F", "8g", 0.1823, 0.8482, 0.25], ["F", "8g", 0.1994, 0.1419, 0.25]], "relaxed_in": "r²SCAN+U (U = 1.7 eV on Mn)", "starting_structure": "a guess, made by putting other elements into another crystal's structure, and relaxing or resizing it with learned potentials"}, "ground_state": {"method": "r²SCAN+U", "program": "dft", "energy_above_hull_meV_per_atom": 0, "band_gap_eV": 5.29, "band_gap_with_spin_orbit_eV": 5.29, "magnetic_order": "antiferromagnetic", "kind_of_order_is_decided_in_this_method": false}, "notes_on_the_results": {"notes": ["Spin–orbit coupling doesn't change the gap in r²SCAN+U on this structure, and so is taken not to change HSE06's.", "The remaining notes are on the crystal's structure and ground state.", "The magnetic order is undecided, since the lowest states are too close to rank with confidence.", "The gap depends on the order: in r²SCAN+U and on the same k-points, another state, with a net moment of 5.0 μB per formula unit, has a gap that is 0.37 eV narrower."], "on_the_method": {"known_error": "We have no test on such salts of divalent manganese, and in our tests on ten ionic halides without moments, to which it gave 4 to 6 eV, HSE06 was 1.1 to 2.6 eV narrower than the measured band gap."}}, "run_times": {"this_property": ["HSE06 single point with band energies (40 atoms, 12 k-points, bands at 4 k-points, spin-polarised): 42 s on 32 vCPUs (AMD EPYC)."]}}